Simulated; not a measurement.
{"formula": "AgGaGeS4", "space_group": "I-4", "property": "point defect", "of": {"defect": "N on S's site"}, "method": {"name": "r²SCAN supercell at one k-point, searched from several starting structures in PBEsol, corrected for its size, and set against HSE06's band edges", "program": "VASP 6.6.1, with our DFT code for the band edges and the permittivity, our DFT code for the search for higher spins, and pydefect 0.10.1 for the correction", "known_error": "Twenty-four acceptors' levels were 0.26 eV from measured ones on average, and mostly too deep; formation energies were 0.5 eV off for Schottky and Frenkel pairs, nearly all in halides, and a like calculation of neutral oxygen vacancies was 0.8 eV off."}, "notes": ["Charges from +3 to −1 were calculated, in a supercell of 56 atoms whose images lie 11.5 Å apart. There, at one mean-value k-point, away from Γ, VASP relaxed 17 defect structures with PBEsol, and then, with r²SCAN, the best at each charge that the defect held. A relaxation stops, often at its first step in the second functional, once it is predicted to gain under 4 meV more in the first or 8 meV in the second, and that gain is counted. One that runs out of steps may have up to 50 meV left. The size correction (after Kumagai and Oba) uses a static permittivity of 8.4 to 8.8 by axis.", "N₂ is taken as no richer than at 1000 K and 1 bar, and all else is at 0 K.", "The remaining notes are on the crystal's structure and ground state.", "r²SCAN puts Cu's and Ag's filled d levels too high, so such a compound's gap is typically 0.6 to 1.1 eV too narrow, and can close."], "caution": "Some of these results are doubtful; see the notes after them.", "values": {"host_band_gap_eV": 3.07, "stable_charges": null, "transition_levels": [{"charges": "+2/+1", "above_valence_band_eV": null, "below_conduction_band_eV": null}, {"charges": "+1/0", "above_valence_band_eV": null, "below_conduction_band_eV": null}, {"charges": "0/-1", "above_valence_band_eV": 1.08, "below_conduction_band_eV": 2.0}], "formation_energy_with_fermi_level_at_valence_band_top_eV": {"+2": null, "+1": null, "0": 2.98, "-1": 4.05}, "formation_energy_with_fermi_level_in_mid_gap_eV": 2.52, "growth_for_these_energies": {"favours_the_defect": "most", "chemical_potentials_from_elements_at_0_K_eV": {"N": -1.03, "S": -0.6}, "in_equilibrium_with": ["elemental Ge", "N₂ gas at 1000 K and 1 bar", "solid AgGaS₂ from the Materials Project"]}, "unpaired_electrons": {"+2": null, "+1": 0, "0": 1, "-1": 0}, "capture_of_a_carrier": {"charge_before": 0, "captures": "electron", "zero_phonon_line_eV": 1.99, "relaxation_energy_eV": null, "mean_phonon_energy_meV": null, "huang_rhys_factor": null, "classical_barrier_to_nonradiative_capture_eV": null, "emission_peak_if_radiative_eV": null, "emission_width_at_300_K_eV": null}}, "structure": {"cell": {"a": 5.737, "c": 9.675}, "sites": [["Ag", "2a", 0, 0, 0], ["Ga", "2b", 0, 0, 0.5], ["Ge", "2c", 0, 0.5, 0.25], ["S", "8g", 0.2187, 0.2435, 0.3646]], "relaxed_in": "r²SCAN", "starting_structure": "a calculated one from the Alexandria database"}, "ground_state": {"method": "r²SCAN", "program": "our DFT code", "energy_above_hull_meV_per_atom": 0, "magnetic_order": "none"}, "notes_on_the_results": {"notes": ["Aligned by the mean electrostatic potential, HSE06's valence-band top lies 0.52 eV below r²SCAN's, and its conduction-band bottom 0.22 eV above r²SCAN's, whose gap is 2.33 eV with the supercell's settings. Unless it is said below, a deep level stays put while those edges move, so its depth changes by that edge's shift.", "At a charge of −1, it has 1 Ge at 1.79 Å, 1 Ga at 1.86 Å and 1 Ag at 2.21 Å, where S had 1 Ge at 2.23 Å, 1 Ga at 2.29 Å and 1 Ag at 2.55 Å, and lies 0.4 Å off the site. At a charge of 0, with one unpaired electron and 58% of the atoms' spin on one N, it has 1 Ge at 1.86 Å, 1 Ga at 1.91 Å and 1 Ag at 2.18 Å, where S had 1 Ge at 2.23 Å, 1 Ga at 2.29 Å and 1 Ag at 2.55 Å, and lies 0.5 Å off the site. At a charge of +2, with one unpaired electron and 76% of the atoms' spin on one N and one S, it has 1 S at 1.69 Å, 1 Ge at 1.92 Å and 1 Ga at 2.00 Å, where S had 1 Ge at 2.23 Å, 1 Ga at 2.29 Å and 1 Ag at 2.55 Å (of which 1 Ag is now 4.06 Å away), and lies 1.1 Å off the site, and one S atom has moved 1.0 Å towards the defect's site.", "Where a closed shell's last filled and first empty orbitals lay close in energy and were at least partly localised, our DFT code relaxed it in r²SCAN both without spin and as a triplet. For the charge of +3, where they lay 0.07 eV apart, the triplet puts a hole into the valence band, and so isn't counted as a state of the defect; its total energy is 0.16 eV lower than the closed shell's. With the true, wider gap the defect might hold such a triplet, so the spin at +3 is unsure in r²SCAN. No state with opposed spins and no net moment was sought.", "At a charge of 0 the defect can capture an electron from the conduction-band bottom, which frees 1.99 eV. The energy that the atoms then give to phonons is too sensitive to the small forces that were left on the initial structure, so it isn't given, and nor is what follows from it. Any error in HSE06's gap passes into these energies. The electron is taken from its band's edge, though by this method it first traps itself in this crystal, by perhaps 0.24 eV, which would lower the zero-phonon line by as much.", "This method gives each carrier all of its band edge's move from r²SCAN to HSE06, or none of it, though a carrier may really take a part. Carriers that several atoms near the defect share are given none, which may leave the calculated state too low at a charge of +3, +2 and 0. So the energy at a charge of +3 turns on that, and isn't settled.", "The closed shell at a charge of +1 came out unstable beside a stable open one, from whose structure it wasn't started. So a lower form or spin of it may have been missed, and its energy and levels aren't settled.", "Its structure at a charge of +1 isn't described here, and may differ by bonds that are broken or made. Only the nearest neighbours are listed, so longer bonds may be left out. HSE06 often makes so wide a gap too narrow, by a few tenths of an eV or, in the widest, by over 2 eV, so levels may lie further from one edge or both than is given, and one just inside the true gap may be missed. The edges' error also passes into the formation energies of charged states, and of those with a shallow or localised carrier.", "With two or more holes, this defect may have a lower structure than the search found, since the atoms around it can then bond or move in more ways than were tried. So the values that this is likeliest to change aren't given, and the others are for the structures that were found.", "The remaining notes are on the crystal's structure and ground state.", "Learned potentials relaxed some other structures of this formula and put them higher, and DFT didn't calculate them, so one may still be lower."]}, "run_times": {"this_property": ["Our DFT code, r²SCAN single point (7 atoms, 4×4×4 k-mesh): 5 s on 4 vCPUs (AMD EPYC).", "Our DFT code, HSE06 single point with band energies (7 atoms, 4×4×4 k-mesh, bands at 3 k-points): 47 s on 16 vCPUs (AMD EPYC).", "Our DFT code, r²SCAN single point with band energies (7 atoms, 5×5×5 k-mesh, bands at 4 k-points): 8 s on 4 vCPUs (AMD EPYC).", "Our DFT code, r²SCAN DFPT Γ-point phonons, permittivity and Born charges with their ground state (7 atoms, 5×5×5 k-mesh, further k-points of its own for the field's response): 24 s on 16 vCPUs (AMD EPYC).", "pydefect, finite-size charge corrections, 21 runs: 2 to 4 s each on 4 vCPUs, summing to 55 s.", "Our DFT code, r²SCAN relaxation of a supercell's atoms, to compare its spins, 2 runs (56 atoms, 1 k-point): 4.4 min (4 steps) and 4.7 min (spin-polarised, 5 steps) on 4 vCPUs (Intel Xeon).", "Its runs, timed or not, include those on the perfect crystal, and any on an element, but not those behind its hull of competing phases."]}}